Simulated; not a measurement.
{"formula": "CsInP2Se7", "space_group": "C2", "property": "orbital make-up of the electronic states", "method": {"name": "r²SCAN+rVV10, with Löwdin's projections of the states", "program": "our DFT code", "known_error": "In our tests on 61 crystals, our DFT code and VASP agreed within 0.05 eV on a centre and 1 point on a share nine times in ten, but another choice of orbitals often changes a share by 10 to 60% of itself, and typically moves a centre by 0.1 eV, or by 0.3 for an early metal's d and 0.7 for a metal's p."}, "notes": ["Our DFT code projects the states on free atoms' orbitals, made orthogonal by Löwdin's method, and our own script averages over energy, so counts and shares are approximate.", "A shell's centre is the mean energy of the middle 80% of its filled states, over all its element's atoms, and its marks are the means around their 10% and 90% points. Its count includes its share of the bonds, so a formally empty shell has one too.", "Energies are from the valence-band top, and states are counted down to −17 eV. A shell may have gaps between its marks, so its centre is a mean and needn't be a level. Weight in a distant band can pull a mark far out, and the centre too.", "The shares of the highest filled and the lowest empty state are means over any states that are degenerate with them. Those within 0.3 eV can differ, since a flatter band nearby can outweigh that state.", "The rest of the states lies in shells that aren't named, such as most elements' outer s, or in no orbital, as between the atoms. Most metals' empty p shells aren't projected on, so their neighbours' counts and shares take in part of that weight.", "The empty d shell of Cs isn't projected on, so the other atoms' shares take in part of that weight.", "These states are calculated without spin–orbit coupling, which would split Cs 5p, In 5p and Se 4p.", "The remaining notes are on the crystal's structure and ground state.", "The gap in r²SCAN+rVV10 is typically 20 to 30% too narrow, by our tests."], "values": {"filled_shells": {"Cs 5p": {"electrons_per_atom": 6.0, "centre_eV": -7.77, "lower_mark_eV": -7.9, "upper_mark_eV": -7.6}, "In 5s": {"electrons_per_atom": 1.0, "centre_eV": -5.69, "lower_mark_eV": -11.7, "upper_mark_eV": -3.6}, "In 5p": {"electrons_per_atom": 1.6, "centre_eV": null, "lower_mark_eV": null, "upper_mark_eV": -1.6}, "P 3p": {"electrons_per_atom": 3.0, "centre_eV": null, "lower_mark_eV": null, "upper_mark_eV": -3.6}, "Se 4p": {"electrons_per_atom": 4.4, "centre_eV": -2.17, "lower_mark_eV": -5.9, "upper_mark_eV": -0.4}}, "shares_within_0.3_eV_of_the_valence_band_top_percent": {"Se 4p": 97, "the rest": 2}, "shares_within_0.3_eV_of_the_conduction_band_bottom_percent": {"Se 4p": 52, "In 5s": 14, "P 3p": 9, "In 5p": 1, "the rest": 24}, "shares_of_the_highest_filled_state_percent": {"Se 4p": 98, "the rest": 2}, "shares_of_the_lowest_empty_state_percent": {"Se 4p": 55, "In 5s": 14, "P 3p": 4, "the rest": 27}}, "structure": {"cell": {"a": 9.321, "b": 10.39, "c": 6.832, "beta": 98.56}, "sites": [["Cs", "2a", 0, 0, 0], ["In", "2b", 0, 0.5994, 0.5], ["P", "4c", 0.196, 0.2531, 0.5887], ["Se", "2b", 0, 0.1186, 0.5], ["Se", "4c", 0.1338, 0.4187, 0.7537], ["Se", "4c", 0.1639, 0.6334, 0.199], ["Se", "4c", 0.1991, 0.7835, 0.6723]], "relaxed_in": "r²SCAN+rVV10", "starting_structure": "a calculated one from the Open Quantum Materials Database"}, "ground_state": {"method": "r²SCAN+rVV10", "program": "our DFT code", "energy_above_hull_meV_per_atom": 25, "magnetic_order": "none"}, "notes_on_the_results": {"notes": ["Part of In 5p lies far down, among the s bands, which pull its lower mark down to −13.9 eV, and can pull its centre too, which comes out at −5.56 eV, so neither is given as a value.", "Part of P 3p lies far down, among the s bands, which pull its lower mark down to −13.0 eV, and can pull its centre too, which comes out at −6.49 eV, so neither is given as a value.", "The highest energy at which Cs 5p holds most of the states is −7.64 eV, and the next band begins 1.95 eV above that."]}, "run_times": {"this_property": ["Our DFT code, r²SCAN+rVV10 single point with density of states (11 atoms, 4×4×4 k-mesh, 8×8×8 k-mesh for the density of states): 84 s on 16 vCPUs (Intel Xeon)."]}}